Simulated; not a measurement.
{"formula": "K2CeTeO6", "space_group": "Fm-3m", "property": "elastic stiffness", "method": {"name": "r²SCAN, from the stresses under strains of about 1% with the atoms relaxed, at 0 K", "program": "dft", "known_error": "In our tests of r²SCAN on semiconductors and insulators without moments, the bulk modulus was typically 6% from the measured one (167 crystals), and the shear modulus 4%, mostly too high (57)."}, "notes": ["The constants are the independent ones, in Voigt's notation.", "The first three moduli are a polycrystal's, as Hill's means of Reuss's and Voigt's bounds, and they give the sound speeds and the Debye temperature. The hydrostatic bulk modulus is a single crystal's, in the limit of zero pressure. The minimum conductivity is Cahill's estimate of what vibrations alone would carry in the same solid fully disordered, at high temperature, and isn't the crystal's.", "An elastically stable crystal can still have unstable vibrations.", "The values leave out spin–orbit coupling.", "The remaining notes are on the crystal's structure and ground state.", "The gap in r²SCAN is typically 20 to 30% too narrow, by our tests."], "values": {"bulk_modulus_GPa": 139, "shear_modulus_GPa": 77.0, "young_modulus_GPa": 195, "poisson_ratio": 0.27, "elastically_stable": true, "elastic_constants_GPa": {"C11": 287, "C12": 64.7, "C44": 60.0}, "density_g_per_cm3": 5.08, "hydrostatic_bulk_modulus_GPa": 139, "bulk_modulus_bounds_GPa": [139, 139], "shear_modulus_bounds_GPa": [73.6, 80.5], "universal_anisotropy_index": 0.47, "bulk_over_shear_modulus": 1.8, "young_moduli_along_x_y_z_GPa": [263, 263, 263], "linear_compressibilities_along_x_y_z_per_TPa": [2.4, 2.4, 2.4], "longitudinal_sound_speed_km_per_s": 6.89, "transverse_sound_speed_km_per_s": 3.89, "mean_sound_speed_km_per_s": 4.33, "debye_temperature_K": 529, "minimum_lattice_thermal_conductivity_W_per_m_K": 1.4}, "structure": {"cell": {"a": 8.327}, "sites": [["K", "8c", 0.25, 0.25, 0.25], ["Ce", "4a", 0, 0, 0], ["Te", "4b", 0.5, 0.5, 0.5], ["O", "24e", 0.2679, 0, 0]], "relaxed_in": "r²SCAN", "starting_structure": "a calculated one from the Alexandria database"}, "ground_state": {"method": "r²SCAN", "program": "dft", "energy_above_hull_meV_per_atom": 0, "magnetic_order": "none"}, "run_times": {"this_property": ["r²SCAN relaxation in a fixed cell for the elastic constants, 2 runs (10 atoms, 5×5×5 k-mesh, 4 steps): 29 to 30 s each on 4 vCPUs (Intel Xeon)."]}}